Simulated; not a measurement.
{"property": "adsorption energy", "adsorbate": "AlEt3", "adsorbate_name": "triethylaluminium", "adsorbate_formula": "C6H15Al", "surface": "bare β-Ga₂O₃(010)", "series": ["Adsorption of compounds of Al on bare β-Ga₂O₃(010), changing the ligands", "Adsorption of the compounds MEt3 on bare β-Ga₂O₃(010), changing the central atom M", "Adsorption of AlEt3 on bare oxides, changing the oxide", "Adsorption of AlEt3 on β-Ga₂O₃(010), changing how the surface is ended"], "definition": "The energy of the slab with one adsorbate, less those of the relaxed clean slab and the free adsorbate, so that a negative one means binding. It has no zero-point, thermal or spin–orbit term.", "method": "Plane-wave PAW DFT, with a dipole correction and Gaussian smearing of 0.01 eV, extrapolated to none. r²SCAN+rVV10 relaxed the slabs at a cutoff of 570 eV with the Γ point. rev-vdW-DF2, RPBE-D3, HSE06-D3 and ωB97M-V are self-consistent single points on those structures, at 510 eV (570 for ωB97M-V). D3 is the dftd3 library's, with zero damping for RPBE and Becke–Johnson damping for HSE06. The free adsorbate is in a box, at Γ, relaxed from a conformer that the learned potential OrbMol chose. The DFT code's cutoffs are the middle of a smooth edge, and its single points have its search for lower electronic states. The slab's runs have no spin, and that with the adsorbate was tested for a magnetic state.", "slab": "The slab was cut from the bulk crystal, with 6 planes, of which the lowest 2 are held. Its back is bare and relaxed. Its cell has 48 Ga and 72 O, and one adsorbate on one side, which is 0.73 per nm².", "search": "The learned potential PET-MAD with D3 and another learned potential proposed poses from 240 starts and 48 further moves. DFT took a few steps in 13 trials, and went on to relax 3. The search was for the whole molecule, and didn't look for its reactions, whose products may lie much lower. Starts were put in contact, so a barrier may lie between the gas and a structure here.", "known_errors": "Against 25 measured energies of small molecules on bare MgO, TiO₂ and ZnO, r²SCAN+rVV10 passed our check. It missed them by 0.12 eV on average (20% of their mean), always binding too strongly, and changes between like cases by 0.08 eV (23%). The other methods' errors in the energies were 9% in rev-vdW-DF2, 17% in RPBE-D3, 24% in HSE06-D3 and 19% in ωB97M-V. None of those adsorbates had Al, so this case counts as unchecked. In 76 adsorptions of molecules on silicon and, less often, its oxide and nitride, mostly weak ones, the mean differences from our values corrected to CCSD(T) were 8% (0.05 eV) for r²SCAN+rVV10, 10% for rev-vdW-DF2, 12% for ωB97M-V, 15% for RPBE-D3 and 17% for HSE06-D3. In 70 random cases, two searches that were at least as thorough as this one differed by over 0.05 eV in five (by up to 1.2 eV, or about 50%), and in a sixth only one of them found a minimum with the molecule whole. So a lower structure is missed in a few per cent or more. In 25 cases, 1.3 to 2 times the area moved the energy by 0.02 eV on average (1%), and 0.19 at most. In 27 cases on nine crystalline faces, a slab half as thick again moved it by 0.01 eV on average (1%) and 0.08 at most, but on rutile TiO₂(110) the thickness moved it by up to 0.3 eV (12%).", "notes": ["The energies count from a single molecule, but its vapour can be largely dimers or larger clusters, from which it would bind less strongly.", "The energies here count from a higher, metastable form."], "doubts": ["Some of these results are doubtful; see the notes after them."], "adsorption_energy_eV": {"r²SCAN+rVV10": -3.33, "rev-vdW-DF2": -2.75, "RPBE-D3": -2.47, "HSE06-D3": -3.34, "ωB97M-V": -3.35}, "agreement": "The 5 functionals agree on the sign. They span 0.88 eV, or 26% of r²SCAN+rVV10's value.", "lower_product_from_another_start": {"about": "So in r²SCAN+rVV10 the whole adsorbate is at best metastable. The barrier to this wasn't calculated and may be high, and other products may lie lower.", "binding": "It is split into C4H10Al (bonded to the surface's Ga and O) and C2H5 (bonded to the surface's Ga). Within the adsorbate 1 Al–C bond opened. Within the slab 1 Ga–O bond opened.", "energy_from_the_same_zero_eV": {"r²SCAN+rVV10": -5.26, "rev-vdW-DF2": -4.7, "RPBE-D3": -4.4, "HSE06-D3": -5.25, "ωB97M-V": -5.28}}, "in_r²SCAN+rVV10": {"geometry": {"about": "A bond here is a distance within 0.4 Å of the sum of two covalent radii, or 0.3 Å with H.", "binding": "Its Al is bonded to 1 O of the surface; 1 of its C is bonded to 1 Ga of the surface.", "bonds_to_the_surface": {"adsorbate Al (which had bonds to 3 C) to surface O (which had bonds to 2 Ga)": {"ang": [1.79], "bond_index_ICOBI": [0.59]}, "adsorbate C (which had bonds to 1 C, 2 H and 1 Al) to surface Ga (which had bonds to 3 O)": {"ang": [2.06], "bond_index_ICOBI": [0.65]}}, "height_of_its_lowest_Al_over_the_outermost_O_ang": 1.73, "its_most_changed_bonds_free_and_adsorbed_ang": {"Al–C": [[1.963, 2.443], [1.963, 1.998], [1.963, 1.958]], "C–H": [[1.093, 1.12], [1.093, 1.103], [1.093, 1.1], [1.092, 1.099]]}, "angles_free_and_adsorbed_deg": {"at its bonded Al": [[119.9, 120.0, 120.1], [96.6, 104.0, 112.6]]}, "largest_move_in_the_slab_but_for_H_ang": {"Ga": 0.61}, "shortest_distance_to_its_periodic_images_ang": 4.83}, "parts_of_the_energy_eV": {"straining_the_slab": 1.28, "straining_the_adsorbate": 2.79, "between_its_periodic_images_without_the_slab": -0.01, "joining_the_two_in_those_shapes": -7.39}, "rVV10's_term_within_the_whole_eV": -0.66, "bader_charges_e": {"net_on_the_adsorbate's_atoms": 0.44, "at_its_closest_bonds_before_and_after": {"adsorbate Al (which had bonds to 3 C)": [2.32, 2.42], "surface O (which had bonds to 2 Ga)": [-1.24, -1.47], "adsorbate C (which had bonds to 1 C, 2 H and 1 Al)": [-0.7, -0.51], "surface Ga (which had bonds to 3 O)": [1.85, 1.79]}}, "dipole_of_the_free_adsorbate_debye": 0.01, "shift_of_the_vacuum_level_on_adsorption_eV": -0.81, "structure": {"about": "In Å, from the slab's nearest atom, with z along the outward normal.", "cell_ang": [[11.595, 0.0, 0.0], [-2.913, 11.854, 0.0], [0.0, 0.0, 29.0]], "adsorbate": ["Al 0.65 -0.19 1.65", "C 0.81 2.50 2.68", "C 1.60 1.18 2.68", "H 1.24 3.24 3.36", "H 0.78 2.98 1.70", "H -0.23 2.35 2.99", "H 1.67 0.81 3.71", "H 2.64 1.37 2.38", "C -1.97 -1.72 1.86", "C -0.89 -0.98 2.66", "H -2.45 -2.55 2.38", "H -2.81 -1.07 1.60", "H -1.55 -2.30 1.00", "H -1.36 -0.19 3.25", "H -0.47 -1.67 3.40", "C 3.60 -1.81 1.81", "C 2.11 -2.15 1.80", "H 4.16 -2.33 1.01", "H 3.76 -0.72 1.84", "H 4.10 -2.16 2.72", "H 1.64 -1.63 2.64", "H 1.99 -3.17 2.17"], "nearest_atoms_of_the_slab": ["O 0.00 0.00 0.00", "Ga 1.39 -2.86 0.00", "Ga -1.68 -0.64 -0.26", "O -0.20 -3.67 -0.01", "Ga 4.20 -0.47 -0.34", "O 5.46 -3.78 -0.08", "O -3.10 0.46 -0.12", "O -0.17 4.23 -0.08", "O 2.80 -4.08 -0.22", "O -2.94 -4.14 -0.04", "O 2.63 0.44 -0.12", "O -1.67 -1.81 -1.63", "O 4.08 -1.76 -1.63", "O 2.72 4.03 -0.06", "Ga -1.28 -3.74 -1.48", "Ga 4.29 -3.71 -1.54", "O 5.80 0.13 -0.06", "Ga 2.76 2.30 -0.48", "Ga 1.19 0.06 -1.62", "Ga -0.17 3.18 -1.55", "Ga 7.10 -3.37 -0.50", "O 1.40 -1.83 -1.59", "O 1.31 2.03 -1.69", "O -4.36 -1.92 -1.63", "Ga -4.66 0.03 -1.52", "Ga -0.24 5.97 -0.51"]}}, "orbital_levels_from_the_vacuum_eV": {"about": "A thin slab's edges differ from a thick crystal's, and may be those of either face. An empty level within 1.2 eV of the vacuum is left out.", "r²SCAN+rVV10": {"clean_slab_over_the_whole_zone": {"highest_filled": -6.41, "lowest_empty": -4.49}, "free_adsorbate": {"highest_filled": -5.91}, "with_the_adsorbate_on_the_mesh": {"highest_filled": -5.61, "lowest_empty": -3.62, "shares_of_those_on_the_adsorbate": [0.0, 0.03]}}, "HSE06": {"clean_slab_over_the_whole_zone": {"highest_filled": -7.19, "lowest_empty": -4.08}, "free_adsorbate": {"highest_filled": -6.54}, "with_the_adsorbate_on_the_mesh": {"highest_filled": -6.41, "lowest_empty": -3.23, "shares_of_those_on_the_adsorbate": [0.0, 0.03]}}}, "notes_on_the_results": {"doubts": ["It counts as whole, but has 1 Al–C bond stretched by over 18%, and so has gone part of the way to a reaction."]}, "runs_below": "They are those on the slab with its adsorbate, and any that ran out of memory. The references' had like inputs, and are left out with their warnings. The first steps were stopped after six on purpose, which the DFT code can call a failure.", "run_times": ["relaxations with a learned potential, and not DFT (142 atoms): 67 s on one shared H100.", "search for poses with the learned potential PET-MAD-S 1.6.0 and D3 (142 atoms): 1,543 s on 16 vCPUs (Intel Xeon).", "r²SCAN+rVV10 first steps from several poses in the DFT code, 4 runs (142 atoms): 297 to 2,033 s each on 8 vCPUs (AMD EPYC, Intel Xeon).", "r²SCAN+rVV10 relaxation, 3 runs (142 atoms): 710 to 1,865 s each on 8 vCPUs (AMD EPYC, Intel Xeon).", "r²SCAN+rVV10 single point, 2 runs (142 atoms): 214 to 483 s each on 8 vCPUs (AMD EPYC, Intel Xeon).", "rev-vdW-DF2 and RPBE single points, 2 runs (142 atoms): 59 to 290 s each on 8 vCPUs (Intel Xeon).", "HSE06 single point, 2 runs (142 atoms): 514 to 576 s each on 8 vCPUs (Intel Xeon).", "run in the DFT code that needed more memory, 2 runs: 714 to 720 s each on 8 vCPUs (AMD EPYC).", "ωB97M-V single point, 2 runs (142 atoms): 533 to 1,322 s each on 16 vCPUs (AMD EPYC, Intel Xeon)."]}